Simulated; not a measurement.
{"formula": "Zn3Mn2Si4O14", "space_group": "C2/c", "property": "refractive index and optical absorption", "method": {"name": "r²SCAN+U by independent particles, moved to HSE06's gap, without excitons, local fields, phonons or spin–orbit coupling", "program": "dft", "known_error": "We have no test on magnets, and in our tests on 54 other crystals with direct gaps over 1.2 eV, it missed the refractive index measured below the gap by 3% on average."}, "notes": ["In a magnet one shift for all transitions is crude, and those within an ion's own shell, which colour many such crystals, are missing.", "The onsets share the error of HSE06's gap. In our tests on 44 magnetic insulators of 3d metals, HSE06 missed the measured gap, mostly an edge of absorption, by 0.7 eV on average, and was usually too wide.", "The remaining notes are on the crystal's structure and ground state.", "In our tests on oxides, the gap in r²SCAN with a U missed measured ones by 0.5 eV on average, and was about as often too wide as too narrow.", "r²SCAN+U can choose the wrong magnetic order, or give one to a crystal that really has none."], "caution": "The crystal's structure or ground state is in some doubt; see the notes after the results.", "structure": {"cell": {"a": 16.433, "b": 7.686, "c": 9.837, "beta": 123}, "sites": [["Zn", "4e", 0, 0.3983, 0.25], ["Zn", "8f", 0.1643, 0.1127, 0.393], ["Mn", "4a", 0, 0, 0], ["Mn", "4e", 0, 0.7907, 0.25], ["Si", "8f", 0.1194, 0.3645, 0.1034], ["Si", "8f", 0.1836, 0.276, 0.703], ["O", "8f", 0.0496, 0.4042, 0.9108], ["O", "8f", 0.0678, 0.2428, 0.1745], ["O", "8f", 0.0745, 0.0401, 0.9109], ["O", "8f", 0.1032, 0.1342, 0.675], ["O", "8f", 0.1507, 0.468, 0.7243], ["O", "8f", 0.2039, 0.297, 0.5609], ["O", "8f", 0.2168, 0.2774, 0.1296]], "relaxed_in": "r²SCAN+U (U = 1.7 eV on Mn)", "starting_structure": "a calculated one from the Alexandria database"}, "values": {"refractive_index_at_long_wavelengths": 1.78, "electronic_permittivity": 3.18, "refractive_index_at_589_nm": 1.82, "refractive_index_at_589_nm_by_polarisation": {"nearly perpendicular to the bc plane": 1.8, "along b": 1.81, "at 7° from c": 1.85}, "birefringence_at_long_wavelengths": 0.044, "birefringence_at_589_nm": 0.05, "abbe_number": 33, "onset_of_direct_absorption_at_1_per_μm_eV": 3.66, "onset_above_band_gap_eV": 0.14, "onset_of_direct_absorption_at_10_per_μm_eV": 4.98, "direct_absorption_at_589_nm_per_μm": 0, "efficiency_of_an_ideal_solar_cell_0.5_μm_thick_by_direct_absorption_percent": 0.7}, "ground_state": {"method": "r²SCAN+U", "program": "dft", "energy_above_hull_meV_per_atom": 82, "magnetic_order": "ferromagnetic", "kind_of_order_is_decided_in_this_method": false}, "notes_on_the_results": {"notes": ["Every transition is moved up by 1.55 eV, which makes the least direct gap 3.53 eV, as in HSE06. That is also its band gap.", "The transition across r²SCAN+U's least direct gap, at Γ, is forbidden or nearly so: its Kane energy 2|p|²/m is under 0.01 eV. The first transition at that point whose mean Kane energy is 1 eV or more lies 1.76 eV higher.", "Some polarisation reaches 1 per μm at 3.64 eV, and each has done so by 4.16 eV. But they don't all reach it at once until 4.79 eV.", "Up to 11 eV, the mean ε₂, smoothed by 0.1 eV, has peaks of 0.29 at 3.8 eV, 1.5 at 5.3 eV and 2.2 at 7.7 eV.", "The remaining notes are on the crystal's structure and ground state.", "The magnetic order is undecided, since the lowest states are too close to rank with confidence."]}, "run_times": {"this_property": ["HSE06 single point with band energies (46 atoms, 16 k-points, bands at 3 k-points, spin-polarised): 75 s on 32 vCPUs (Intel Xeon).", "r²SCAN+U single point with independent-particle optics (46 atoms, 128 k-points, 314 bands, k·p interpolation between the k-points, spin-polarised): 2.8 min on 16 vCPUs (AMD EPYC).", "r²SCAN+U single point with independent-particle optics (46 atoms, 128 k-points, 1 k-point for the optics, 82 empty bands, spin-polarised): 1.9 min on 16 vCPUs (AMD EPYC).", "Together these used 1.9 vCPU-hours."]}}